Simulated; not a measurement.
{"property": "hyperfine couplings of a paramagnetic defect, as ESR and ENDOR would see them", "host": "α-Al₂O₃", "formula": "Al2O3", "defect": "Co on a site of Al", "symbol": "Co_Al", "charge": -1, "spin_S": "3/2", "method": "Every coupling is calculated by DFT, and not measured, in the plane-wave PAW program VASP 6.6.1 (a patched build), with the tensors as in Szász, Hornos, Marsman and Gali (Phys. Rev. B 88, 075202). Each is under its method's name: the screened hybrid HSE06; DD-PBE0, an unscreened hybrid with a share of 1/ε∞ = 0.322 of exact exchange (with ε∞ from r²SCAN in our DFT code); the meta-GGA r²SCAN; or the GGA PBEsol. With less exact exchange a trapped carrier tends to spread further. The cell has 190 sites, on r²SCAN's lattice from our DFT code, with the Γ point alone, a cutoff of 400 eV and the PAW files Al_GW, Co_pv and O. The starting structure and the spin came from an earlier search over sites, shapes and spins, in r²SCAN and HSE06 in our DFT code. HSE06 relaxed it at that spin, aiming at forces under 0.05 eV/Å. Each method was then made self-consistent at that one structure and spin, from HSE06's orbitals. The contact term includes VASP's perturbative term for the core's polarisation at Co and O, which VASP finds with a GGA's potential in every method. It leaves out the frozen core's polarisation at Al. No zero-field splitting is given, since this method can't give one for spins on heavier atoms or on separate anions. The calculation is scalar-relativistic, with no spin–orbit coupling, and so has no g shift and no orbital term. It has no vibrations either. Nuclear spins, moments and abundances are from EasySpin's table, after Stone (IAEA INDC(NDS)-0658 and 0650).", "lab_check": "For transition-metal guests' own nuclei, the method missed its check against 28 measured couplings: HSE06's median error in a coupling's size was 39%, with 8 within 30%. DD-PBE0's was 39%, r²SCAN's 51% and PBEsol's 48%. Even the 16 d³ and d⁵ ions of V to Fe, which have little orbital moment, were all too small in size in HSE06, by 30 to 57%. The 5 d⁷ and d⁸ ions of Co, Ni and Cu, whose orbital term is left out, were all too large, by 15 to 216%. For nuclei other than transition-metal guests' own, the method passed its check against 73 measured couplings of 45 centres: HSE06's median error in a coupling's size was 7%, with 65 within 30%. DD-PBE0's was 7%, r²SCAN's 10% and PBEsol's 19%. HSE06's median error in 16 measured quadrupole couplings' sizes was 8%, and 58 of 71 centres had the point group of their source's model. Signs weren't checked, and many of the measured values were read from abstracts or from others' tables. Another 8 measured centres have no finished calculation.", "known_error": "In tests in HSE06 on a few centres, the largest coupling of the atom with the most spin changed by up to 7% in a cell twice as large (5 centres, in SiC, AlN, Si₃N₄ and HfO₂), by up to 3% with a higher cutoff and finer grids (9 centres), and by under 1% when relaxed further (10). In the first two of those tests, weaker couplings changed by up to 11% and 6%. All of those were at the Γ point. For five more centres in smaller cells of InGaZnO₄, In₂O₃ and ZnO, three of them at a mean-value point, the higher cutoff and finer grids changed none by over 4%. In narrower gaps the spin reaches further, and the errors are larger: for Se⁺ in Si, in PBEsol, 512 sites on a mesh changed the nearest Si's coupling by about 20%, and a weaker one by over a factor of two. Each PAW file was tested on a few small radicals or free ions, against all-electron X2C in PySCF in the same functional, with the coupling's operator by our own code. Each isotope below has VASP's error in a for the worst test with s-like spin, and for the worst with pure p or d spin, whose a comes from polarisation alone, where there was such a test. Those errors are percentages of the all-electron HSE06 value, and a positive one lies on the side away from zero. With p or d spin, much of r²SCAN's and PBEsol's difference from HSE06 in a is this error in the core's treatment, so b and the atoms' spins compare the functionals more fairly. The field gradients weren't tested in that way. Quadrupole couplings of B, Zn, Ga, Ge and In may be somewhat off. Searching 47 defects again, with three times the random moves, found a state that was over 0.1 eV lower at 5 of their 154 stable charges (3%), all in oxides.", "definitions": "Couplings are for H = S·A·I, with the state's whole spin S, and include the sign of the isotope's magnetic moment. The isotropic part a is the contact term. The axial part b is half of the dipolar principal value of largest size, so an axial tensor has a + 2b along its axis and a − b across it. At g = 2, 28.0 MHz splits a line by 1 mT. Vzz is the electric field gradient's principal value of largest size, and η is |Vxx − Vyy|/|Vzz|. In the methods other than HSE06, b and Vzz are from the principal values whose axes lie nearest to HSE06's. An atom's spin is the net spin, in electrons, of all the space that is nearer to it than to any other atom, so a vacancy's is shared among its neighbours. The parts by angular momentum are those within its PAW sphere, which misses much of a diffuse orbital and can take in some of a neighbour's. Places are in Å from the defect's middle. They and the axes are in the Cartesian frame of the primitive cell below. A small v is a vacancy.", "notes": ["Spin lies in the d shell of Co. Except in high-spin d⁵ and octahedral d³, the missing orbital term can change its couplings by up to a factor of three, or even their sign.", "The quadrupole coupling of Al may be somewhat too small, through its PAW file."], "structure_in_HSE06": {"in_words": "One Co lies on a 6-fold site of Al, with 6 O at 1.97 to 2.14 Å.", "atoms_as_element_x_y_z_spin": ["Co 0.00 0.00 0.00 2.71", "O -0.79 1.63 0.78 0.05", "O 1.80 -0.13 0.78 0.05", "O -1.01 -1.50 0.78 0.05", "O -1.52 -0.02 -1.50 0.04", "O 0.75 1.32 -1.50 0.04", "O 0.77 -1.31 -1.50 0.04"]}, "spin_on_all_atoms_by_element": {"HSE06": {"Al": 0.01, "Co": 2.71, "O": 0.28}, "DD-PBE0": {"Al": 0.01, "Co": 2.74, "O": 0.26}, "r²SCAN": {"Al": 0.01, "Co": 2.65, "O": 0.34}, "PBEsol": {"Al": 0.02, "Co": 2.56, "O": 0.43}}, "isotopes": {"⁵⁹Co": {"I": "7/2", "γ/2π_MHz/T": 10.077, "Q_barn": 0.42, "natural_abundance_percent": 100.0, "tests_on_radicals": {"with pure d spin": {"all_electron_a_in_HSE06_MHz": -307, "VASP's_error_percent": {"HSE06": 6, "r²SCAN": 34, "PBEsol": 7}}}}, "¹⁷O": {"I": "5/2", "γ/2π_MHz/T": -5.774, "Q_barn": -0.0256, "natural_abundance_percent": 0.038, "tests_on_radicals": {"with s-like spin": {"all_electron_a_in_HSE06_MHz": -275, "VASP's_error_percent": {"HSE06": 3, "r²SCAN": 15, "PBEsol": 6}}, "with pure p spin": {"all_electron_a_in_HSE06_MHz": -58.8, "VASP's_error_percent": {"HSE06": 5, "r²SCAN": 69, "PBEsol": 19}}, "VASP's_error_in_b_in_HSE06_percent": 2}}, "²⁷Al": {"I": "5/2", "γ/2π_MHz/T": 11.103, "Q_barn": 0.1466, "natural_abundance_percent": 100.0, "tests_on_radicals": {"with s-like spin": {"all_electron_a_in_HSE06_MHz": 640, "VASP's_error_percent": {"HSE06": -1, "r²SCAN": -5, "PBEsol": 0}}, "with pure p spin": {"all_electron_a_in_HSE06_MHz": -118, "VASP's_error_percent": {"HSE06": 4, "r²SCAN": 11, "PBEsol": -4}}, "VASP's_error_in_b_in_HSE06_percent": 0}}}, "about_the_shells": "No symmetry was imposed on the runs. The approximate point group has those of the crystal's operations that keep the nearby atoms within 0.07 Å (0.2 Å in a flexible network, if its bonds match), and the main spins and their couplings within 15%, in HSE06 or on a mesh if one was run. Spins and tensors are averaged over it, since the supercell and its k-point often have less symmetry than the defect. Where they split like nuclei by more than that, the group found is too low. A shell is the nuclei of one element that lie about as far from the defect's middle and whose principal values match within about 5% of the largest, by symmetry or by chance. Its values are their mean, and its place, neighbours and axis are those of one of them. Only the defect's own atoms, those with the most spin and the most strongly coupled are given, and none that lies nearly as close to the defect's image in the next cell. The values are for one frozen structure, whose spin can be gathered on fewer atoms than ESR finds. A real centre that hops or tunnels between like distortions shows their average, and one on another of the host's sites may differ.", "approximate_point_group": "C3", "shells": [{"nucleus": "⁵⁹Co", "count": 1, "role": "the defect's own and the one with the most spin in HSE06", "place_Å": "0.00 0.00 0.00", "neighbours": "6 O at 1.97 to 2.14 Å", "spin_on_each_atom": {"HSE06": 2.71, "DD-PBE0": 2.737, "r²SCAN": 2.653, "PBEsol": 2.557}, "spin_in_its_sphere_in_HSE06": {"s": 0.006, "p": 0.018, "d": 2.672}, "isotropic_a_MHz": {"HSE06": -161, "DD-PBE0": -169, "r²SCAN": -140, "PBEsol": -132}, "core's_part_of_a_in_HSE06_MHz": -230, "axial_b_MHz": {"HSE06": 24.1, "DD-PBE0": 23.2, "r²SCAN": 22.7, "PBEsol": 29.5}, "principal_values_in_HSE06_MHz": [-185, -185, -113], "axis_of_b_in_HSE06": "0.00 0.00 1.00", "quadrupole_coupling_eQVzz/h_MHz": {"HSE06": 120, "DD-PBE0": 118, "r²SCAN": 116, "PBEsol": 135}, "η_in_HSE06": 0.0}, {"nucleus": "¹⁷O", "count": 3, "place_Å": "-0.79 1.63 0.78", "from_the_nearest_atom_with_the_most_spin_Å": 1.97, "neighbours": "3 Al at 1.81 to 1.92 Å and 1 Co at 1.97 Å", "spin_on_each_atom": {"HSE06": 0.047, "DD-PBE0": 0.043, "r²SCAN": 0.057, "PBEsol": 0.07}, "spin_in_its_sphere_in_HSE06": {"s": 0.005, "p": 0.035}, "isotropic_a_MHz": {"HSE06": -13.3, "DD-PBE0": -13.2, "r²SCAN": -14.8, "PBEsol": -13.8}, "core's_part_of_a_in_HSE06_MHz": 1.93, "axial_b_MHz": {"HSE06": -2.93, "DD-PBE0": -2.8, "r²SCAN": -3.29, "PBEsol": -3.56}, "principal_values_in_HSE06_MHz": [-19.2, -11.0, -9.82], "axis_of_b_in_HSE06": "-0.40 0.84 0.36", "quadrupole_coupling_eQVzz/h_MHz": {"HSE06": 2.07, "DD-PBE0": 2.07, "r²SCAN": 1.98, "PBEsol": 1.95}, "η_in_HSE06": 0.61}, {"nucleus": "¹⁷O", "count": 3, "place_Å": "-1.52 -0.02 -1.50", "from_the_nearest_atom_with_the_most_spin_Å": 2.14, "neighbours": "3 Al at 1.81 to 1.93 Å and 1 Co at 2.14 Å", "spin_on_each_atom": {"HSE06": 0.041, "DD-PBE0": 0.038, "r²SCAN": 0.048, "PBEsol": 0.06}, "spin_in_its_sphere_in_HSE06": {"s": 0.004, "p": 0.032}, "isotropic_a_MHz": {"HSE06": -11.8, "DD-PBE0": -11.6, "r²SCAN": -13.3, "PBEsol": -13.2}, "core's_part_of_a_in_HSE06_MHz": 1.75, "axial_b_MHz": {"HSE06": -2.9, "DD-PBE0": -2.76, "r²SCAN": -3.23, "PBEsol": -3.64}, "principal_values_in_HSE06_MHz": [-17.6, -9.31, -8.58], "axis_of_b_in_HSE06": "0.65 0.08 0.75", "quadrupole_coupling_eQVzz/h_MHz": {"HSE06": 2.42, "DD-PBE0": 2.45, "r²SCAN": 2.24, "PBEsol": 2.15}, "η_in_HSE06": 0.65}, {"nucleus": "²⁷Al", "count": 3, "place_Å": "-0.02 2.76 2.06", "from_the_nearest_atom_with_the_most_spin_Å": 3.44, "neighbours": "6 O at 1.86 to 1.98 Å", "spin_on_each_atom": {"HSE06": 0.001, "DD-PBE0": 0.001, "r²SCAN": 0.002, "PBEsol": 0.002}, "isotropic_a_MHz": {"HSE06": 0.76, "DD-PBE0": 0.68, "r²SCAN": 0.83, "PBEsol": 1.1}, "axial_b_MHz": {"HSE06": 0.52, "DD-PBE0": 0.52, "r²SCAN": 0.53, "PBEsol": 0.55}, "principal_values_in_HSE06_MHz": [1.8, 0.31, 0.16], "axis_of_b_in_HSE06": "0.10 0.77 0.62", "quadrupole_coupling_eQVzz/h_MHz": {"HSE06": -4.42, "DD-PBE0": -4.46, "r²SCAN": -4.25, "PBEsol": -4.26}, "η_in_HSE06": 0.38}, {"nucleus": "²⁷Al", "count": 1, "place_Å": "0.00 0.00 -2.70", "from_the_nearest_atom_with_the_most_spin_Å": 2.7, "neighbours": "6 O at 1.89 to 1.93 Å", "spin_on_each_atom": {"HSE06": -0.001, "DD-PBE0": -0.001, "r²SCAN": -0.001, "PBEsol": 0.0}, "spin_in_its_sphere_in_HSE06": {"p": -0.001}, "isotropic_a_MHz": {"HSE06": -0.17, "DD-PBE0": -0.24, "r²SCAN": -0.18, "PBEsol": 0.16}, "axial_b_MHz": {"HSE06": 0.94, "DD-PBE0": 0.95, "r²SCAN": 0.93, "PBEsol": 0.92}, "principal_values_in_HSE06_MHz": [1.71, -1.11, -1.11], "axis_of_b_in_HSE06": "0.00 0.00 1.00", "quadrupole_coupling_eQVzz/h_MHz": {"HSE06": 1.23, "DD-PBE0": 1.23, "r²SCAN": 1.16, "PBEsol": 1.23}, "η_in_HSE06": 0.0}, {"nucleus": "²⁷Al", "count": 3, "place_Å": "0.00 2.72 -0.59", "from_the_nearest_atom_with_the_most_spin_Å": 2.78, "neighbours": "6 O at 1.83 to 2.02 Å", "spin_on_each_atom": {"HSE06": -0.001, "DD-PBE0": -0.001, "r²SCAN": -0.001, "PBEsol": -0.001}, "spin_in_its_sphere_in_HSE06": {"p": -0.001}, "isotropic_a_MHz": {"HSE06": -0.23, "DD-PBE0": -0.25, "r²SCAN": -0.33, "PBEsol": -0.19}, "axial_b_MHz": {"HSE06": 0.87, "DD-PBE0": 0.87, "r²SCAN": 0.86, "PBEsol": 0.83}, "principal_values_in_HSE06_MHz": [1.51, -1.13, -1.06], "axis_of_b_in_HSE06": "0.00 0.98 -0.21", "quadrupole_coupling_eQVzz/h_MHz": {"HSE06": 1.86, "DD-PBE0": 1.89, "r²SCAN": 1.76, "PBEsol": 1.72}, "η_in_HSE06": 0.48}, {"nucleus": "²⁷Al", "count": 3, "place_Å": "-2.38 1.37 -2.28", "from_the_nearest_atom_with_the_most_spin_Å": 3.57, "neighbours": "6 O at 1.81 to 1.98 Å", "spin_on_each_atom": {"HSE06": 0.001, "DD-PBE0": 0.001, "r²SCAN": 0.001, "PBEsol": 0.002}, "isotropic_a_MHz": {"HSE06": 0.54, "DD-PBE0": 0.46, "r²SCAN": 0.56, "PBEsol": 0.92}, "axial_b_MHz": {"HSE06": 0.43, "DD-PBE0": 0.43, "r²SCAN": 0.43, "PBEsol": 0.43}, "principal_values_in_HSE06_MHz": [1.4, 0.2, 0.02], "axis_of_b_in_HSE06": "0.64 -0.50 0.58", "quadrupole_coupling_eQVzz/h_MHz": {"HSE06": -3.81, "DD-PBE0": -3.85, "r²SCAN": -3.67, "PBEsol": -3.66}, "η_in_HSE06": 0.67}, {"nucleus": "²⁷Al", "count": 3, "place_Å": "-2.39 1.38 1.58", "from_the_nearest_atom_with_the_most_spin_Å": 3.18, "neighbours": "6 O at 1.81 to 1.99 Å", "spin_on_each_atom": {"HSE06": 0.001, "DD-PBE0": 0.001, "r²SCAN": 0.001, "PBEsol": 0.001}, "isotropic_a_MHz": {"HSE06": -0.18, "DD-PBE0": -0.2, "r²SCAN": -0.26, "PBEsol": -0.17}, "axial_b_MHz": {"HSE06": 0.59, "DD-PBE0": 0.59, "r²SCAN": 0.58, "PBEsol": 0.57}, "principal_values_in_HSE06_MHz": [1.0, -0.85, -0.69], "axis_of_b_in_HSE06": "0.77 -0.41 -0.49", "quadrupole_coupling_eQVzz/h_MHz": {"HSE06": -3.95, "DD-PBE0": -3.99, "r²SCAN": -3.8, "PBEsol": -3.82}, "η_in_HSE06": 0.7}], "agreement_between_methods": {"about": "Each is against HSE06. The overlap is 1 − Σ|s − s′|/Σ(|s| + |s′|) over all atoms, and is 1 where their spins are the same. The counts and the mean are over the shells above that have a principal value of 5 MHz or more in HSE06, and the mean is of the changes' sizes, in the principal value whose axis lies nearest to that of HSE06's largest.", "DD-PBE0": {"overlap_of_the_atoms'_spins": 0.99, "shells_with_the_same_sign_of_a": "3 of 3", "same_strongest_shell": true, "mean_change_in_the_largest_principal_value_percent": 3}, "r²SCAN": {"overlap_of_the_atoms'_spins": 0.98, "shells_with_the_same_sign_of_a": "3 of 3", "same_strongest_shell": true, "mean_change_in_the_largest_principal_value_percent": 12}, "PBEsol": {"overlap_of_the_atoms'_spins": 0.95, "shells_with_the_same_sign_of_a": "3 of 3", "same_strongest_shell": true, "mean_change_in_the_largest_principal_value_percent": 13}}, "host_crystal": {"space_group": "R-3c", "primitive_cell_Å": ["-4.7596 0.0000 0.0000", "2.3798 -4.1219 0.0000", "-2.3798 1.3740 4.3321"], "supercell_matrix": [[-2, -3, -1], [0, 2, -1], [3, 0, -1]], "nearest_image_Å": 12.7}, "run_times": ["a rough start in PBEsol or PBEsol+U, an HSE06 relaxation, and the couplings in HSE06 and then in the three other methods, in VASP (190 atoms): 4,034 s on 16 vCPUs (AMD EPYC)."]}